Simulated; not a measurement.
{"formula": "RhPSe", "space_group": "P2_13", "property": "elastic stiffness", "method": {"name": "r²SCAN, from the stresses under strains of about 1% with the atoms relaxed, at 0 K", "program": "dft", "known_error": "In our tests of r²SCAN on semiconductors and insulators without moments, the bulk modulus was typically 6% from the measured one (167 crystals), and the shear modulus 4%, mostly too high (57)."}, "notes": ["The constants are the independent ones, in Voigt's notation.", "The first three moduli are a polycrystal's, as Hill's means of Reuss's and Voigt's bounds, and they give the sound speeds and the Debye temperature. The hydrostatic bulk modulus is a single crystal's, in the limit of zero pressure. The minimum conductivity is Cahill's estimate of what vibrations alone would carry in the same solid fully disordered, at high temperature, and isn't the crystal's.", "An elastically stable crystal can still have unstable vibrations.", "The remaining notes are on the crystal's structure and ground state.", "A real form can lie above another if it is made at high pressure or temperature. DFT can also misrank two forms, as r²SCAN puts rutile above anatase, and hcp Co above bcc.", "The gap in r²SCAN is typically 20 to 30% too narrow, by our tests."], "values": {"bulk_modulus_GPa": 159, "shear_modulus_GPa": 104, "young_modulus_GPa": 257, "poisson_ratio": 0.23, "elastically_stable": true, "elastic_constants_GPa": {"C11": 346, "C12": 65.5, "C44": 85.6}, "density_g_per_cm3": 7.15, "hydrostatic_bulk_modulus_GPa": 159, "bulk_modulus_bounds_GPa": [159, 159], "shear_modulus_bounds_GPa": [101, 107], "universal_anisotropy_index": 0.3, "bulk_over_shear_modulus": 1.52, "young_moduli_along_x_y_z_GPa": [325, 325, 325], "linear_compressibilities_along_x_y_z_per_TPa": [2.1, 2.1, 2.1], "longitudinal_sound_speed_km_per_s": 6.46, "transverse_sound_speed_km_per_s": 3.82, "mean_sound_speed_km_per_s": 4.23, "debye_temperature_K": 495, "minimum_lattice_thermal_conductivity_W_per_m_K": 1.2}, "measured": ["Measured: density 7.26 g/cm³ (pyrite type, 298 K, ordered, X-ray density)."], "structure": {"cell": {"a": 5.826}, "sites": [["Rh", "4a", 0.0138, 0.0138, 0.0138], ["P", "4a", 0.6135, 0.6135, 0.6135], ["Se", "4a", 0.3847, 0.3847, 0.3847]], "relaxed_in": "r²SCAN", "starting_structure": "a calculated one from the Materials Project"}, "ground_state": {"method": "r²SCAN", "program": "dft", "energy_above_hull_meV_per_atom": 20, "magnetic_order": "none"}, "notes_on_the_results": {"notes": ["The remaining notes are on the crystal's structure and ground state.", "The crystal lies 20 meV per atom above another structure of this formula, one from Alexandria in space group Pca2_1."]}, "run_times": {"this_property": ["r²SCAN relaxation in a fixed cell for the elastic constants, 2 runs (12 atoms, 5×5×5 k-mesh): 24 s (5 steps) and 24 s (4 steps) on 16 vCPUs (AMD EPYC)."]}}